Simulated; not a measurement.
{"formula": "SrTi(PO4)2", "space_group": "C2/c", "property": "lattice thermal conductivity", "of": {"temperature_K": 300}, "method": {"name": "the phonons' Boltzmann equation with three-phonon, four-phonon and isotope scattering, and wave-like tunnelling between branches, on forces from r²SCAN", "program": "The DFT code, phono3py 4.13 and FourPhonon 1.3, with our own scripts for the force constants", "known_error": "In our test of r²SCAN near 300 K on 44 crystals that are bonded in three dimensions, it lay typically 13% above single crystals' measured values and 50% above polycrystals', and one in ten was off by a factor of 2."}, "notes": ["The conductivity is a mean over directions, for the perfect lattice as it is at 0 K, whether or not that survives to this temperature.", "The force constants were fitted to the forces in 70 randomly displaced supercells, with Born charges found by perturbation theory with r²SCAN.", "The strongest bonds set the cubic forces' share, which says little of a loosely held atom.", "The carriers' medians are weighted by the heat that each mode carries, and that of the free path needn't be the product of the other two. These medians follow whichever modes still carry the heat, so more scattering can raise them.", "Branches are counted from the lowest at each wavevector.", "The phonons' mesh has 270 wavevectors, and a listed mode's share of the heat is that of all its equivalent wavevectors together. The modes nearest Γ also stand for the longer waves that the mesh misses, so their shares, and those of the lowest frequencies, depend on the mesh.", "Tunnelling between branches is in the conductivity, and is left out of the shares of the heat and of the medians.", "The grains' walls are taken to scatter every phonon. The values by axis within one grain have the bulk crystal's tunnelling.", "An element's sites are numbered in the order in which the structure lists them.", "Wavevectors q are in the reciprocal axes of the conventional cell.", "The remaining notes are on the crystal's structure and ground state.", "In a wide-gap oxide of Ti, V, Nb, Ta, Mo or W, the gap in r²SCAN is typically 0 to 15% below the measured edge of absorption, by our tests."], "values": {"conductivity_W_per_m_K": 2.6, "conductivity_by_axis_W_per_m_K": {"a": 1.9, "b": 3.5, "c": 2.5}, "principal_conductivities_W_per_m_K": [1.9, 2.6, 3.5], "isotopically_pure_conductivity_W_per_m_K": 2.7, "conductivity_in_100_nm_grains_W_per_m_K": 2.2, "conductivity_by_axis_within_one_100_nm_grain_W_per_m_K": {"a": 1.6, "b": 2.9, "c": 2.1}, "frequency_below_which_heat_is_carried_in_100_nm_grains_cm-1": {"50%": 79, "90%": 393}, "percent_of_heat_by_the_lowest_three_branches_in_100_nm_grains": 53, "lattice_thermal_diffusivity_mm2_per_s": 1.3, "isochoric_heat_capacity_MJ_per_m3_K": 2.11, "heat_carriers": {"median_free_path_nm": 13, "median_speed_km_per_s": 2.9, "median_lifetime_ps": 4.1, "percent_of_heat_capacity_that_carries_half_the_heat": 0.96}, "frequency_below_which_heat_is_carried_cm-1": {"50%": 67, "90%": 347}, "percent_of_heat_by_frequency_cm-1": {"0 to 50": 33, "50 to 100": 33, "100 to 150": 9, "150 to 200": 4, "200 to 250": 5, "250 to 300": 3, "300 to 350": 4, "350 to 400": 2, "400 to 450": 2, "450 to 500": 1, "over 500": 4}, "percent_of_heat_by_branch": {"1": 21, "2": 24, "3": 18, "4": 2, "5": 2, "6": 1, "7 to 72": 33}, "modes_that_carry_the_most_heat": [{"branch": 2, "at": "q = (0, 1/9, 0)", "equivalent_wavevectors": 2, "frequency_cm-1": 33, "speed_km_per_s": 4.5, "lifetime_ps": 25, "percent_of_heat": 3.6}, {"branch": 3, "at": "q = (0, 1/9, 0)", "equivalent_wavevectors": 2, "frequency_cm-1": 54, "speed_km_per_s": 6.9, "lifetime_ps": 9.8, "percent_of_heat": 3.4}, {"branch": 3, "at": "q = (1/3, 0, −1/5)", "equivalent_wavevectors": 2, "frequency_cm-1": 46, "speed_km_per_s": 4.8, "lifetime_ps": 15, "percent_of_heat": 3.0}, {"branch": 1, "at": "q = (0, 0, 1/5)", "equivalent_wavevectors": 2, "frequency_cm-1": 30, "speed_km_per_s": 2.9, "lifetime_ps": 38, "percent_of_heat": 2.7}, {"branch": 3, "at": "q = (1/3, 0, 0)", "equivalent_wavevectors": 2, "frequency_cm-1": 42, "speed_km_per_s": 5.3, "lifetime_ps": 12, "percent_of_heat": 2.5}, {"branch": 2, "at": "q = (0, 0, 1/5)", "equivalent_wavevectors": 2, "frequency_cm-1": 39, "speed_km_per_s": 3.8, "lifetime_ps": 19, "percent_of_heat": 2.3}, {"branch": 1, "at": "q = (1/3, 1/9, −1/5)", "equivalent_wavevectors": 4, "frequency_cm-1": 38, "speed_km_per_s": 3.2, "lifetime_ps": 15, "percent_of_heat": 2.2}, {"branch": 2, "at": "q = (1/3, 0, 0)", "equivalent_wavevectors": 2, "frequency_cm-1": 33, "speed_km_per_s": 4.3, "lifetime_ps": 15, "percent_of_heat": 2.1}], "heat_capacity_weighted_anharmonic_linewidth_percent_of_frequency": 2.4, "cubic_forces_at_classical_thermal_displacements_percent_of_harmonic": 14, "four_phonon_percent_of_heat_carrying_phonons_scattering": 9, "tunnelling_percent_of_conductivity": 16}, "structure": {"cell": {"a": 16.503, "b": 5.186, "c": 8.154, "beta": 116.66}, "sites": [["Sr", "4e", 0, 0.6839, 0.25], ["Ti", "4c", 0.25, 0.25, 0], ["P", "8f", 0.1422, 0.2375, 0.256], ["O", "8f", 0.0483, 0.2825, 0.1036], ["O", "8f", 0.1455, 0.0227, 0.8525], ["O", "8f", 0.1653, 0.4591, 0.3986], ["O", "8f", 0.2164, 0.2307, 0.1917]], "relaxed_in": "r²SCAN", "starting_structure": "a measured one from the Crystallography Open Database"}, "ground_state": {"method": "r²SCAN", "program": "dft", "energy_above_hull_meV_per_atom": 0, "magnetic_order": "none"}, "notes_on_the_results": {"notes": ["The direction of the lowest principal value lies 12° from the normal to b and c.", "The conductivity would be 9% higher without four-phonon scattering, and unchanged in the relaxation-time approximation.", "Our own correction for the longest sound waves, which phono3py's mesh samples poorly, gives 14% of the conductivity.", "Tunnelling isn't calculated again for the mean values without four-phonon scattering, with one isotope of each element and in grains, but is held at 0.42 W/(m K).", "By the fitted force constants, the lowest optical mode at Γ is 82 cm⁻¹, moving the atoms mostly along b, with 76% of its kinetic energy on Sr and 21% on O; and the lowest mode of the waves that double the cell, at q = (0, 0, 1/2), is 58 cm⁻¹, with 38% of its kinetic energy on O (12% on O1 and 10% on O4), 36% on Sr and 16% on P.", "A separate calculation of its harmonic spectrum, by frozen waves, found no imaginary mode at its own wavevectors."]}, "run_times": {"this_property": ["Drawing of randomly displaced supercells: 3 s on 4 vCPUs (AMD EPYC).", "r²SCAN single point, 74 runs: from 9 s (72 atoms, 4 k-points) to 1.8 min (120 atoms, 6 k-points) on 16 vCPUs, summing to 22 min.", "r²SCAN DFPT permittivity and Born charges with their ground state (24 atoms, 36 k-points, further k-points of its own for the field's response): 65 s on 16 vCPUs (AMD EPYC).", "phono3py and FourPhonon, phonon Boltzmann transport with three-phonon scattering and randomly sampled four-phonon processes, after a fit of force constants to given forces (24 atoms, 270 three-phonon q-points): 7.3 min on 16 vCPUs (AMD EPYC).", "Together these used 8.1 vCPU-hours."]}}